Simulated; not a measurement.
{"formula": "Ta3B4", "space_group": "Immm", "property": "phonon spectrum", "method": {"name": "harmonic phonons by finite displacements in r²SCAN", "program": "The DFT code for the forces and phonopy 4.13 for the interpolation, with our own scripts for the force constants and sums", "known_error": "In our tests on crystals that r²SCAN makes metals without moments, the entropy at 298 K was typically 2% from the measured one and at worst 13% too low (13 crystals), the highest optical frequency at Γ, without any longitudinal shift, typically 4% and at worst 14% (14), and the zone's boundary wasn't tested."}, "notes": ["The force constants are from frozen waves at 18 distinct wavevectors, on a superlattice that is at least 12 Å across.", "The electrons are smeared by 0.15 eV, which weakens any anomaly that comes from the Fermi surface.", "The sums over the modes are given whether or not the crystal survives to each temperature, and leave out anharmonicity, thermal expansion and the electrons' part.", "The k-points can move a metal's low modes far: in our tests a denser mesh raised one by half in one metal, and made a large imaginary one real in another.", "An instability that the Fermi surface causes between the calculated wavevectors could be missed, as could a weak one to a uniform strain.", "The Debye temperature is that of a Debye spectrum with the same mean frequency, and can lie far from the usual one, which rests on the sound waves.", "The dispersion's lines are in the reciprocal axes of the conventional cell, and run from Γ up to the wave that doubles the primitive cell. A point with * is interpolated, which is least sure for the lowest branches, and can make a real mode imaginary.", "Wavevectors q are in the reciprocal axes of the conventional cell.", "The values leave out spin–orbit coupling."], "structure": {"cell": {"a": 3.134, "b": 3.285, "c": 14.01}, "sites": [["Ta", "2a", 0, 0, 0], ["Ta", "4j", 0.5, 0, 0.1852], ["B", "4i", 0, 0, 0.4358], ["B", "4j", 0.5, 0, 0.3666]], "relaxed_in": "r²SCAN", "starting_structure": "a calculated one from the Materials Project"}, "values": {"has_imaginary_modes": false, "highest_frequency_cm-1": 780, "optical_frequencies_at_gamma_cm-1": [142, 153, 157, 159, 196, 206, 450, 467, 501, 546, 549, 552, 561, 574, 665, 685, 700, 773], "frequencies_at_zone_boundary_cm-1": {"q = (0, 0, 1)": [90, 92, 93, 100, 137, 140, 163, 168, 206, 452, 468, 507, 536, 544, 556, 557, 575, 645, 681, 696, 780], "q = (1/2, 1/2, 0)": [141, 172, 178, 178, 181, 185, 192, 204, 205, 488, 541, 543, 600, 604, 614, 628, 641, 660, 695, 696, 765], "q = (0, 1/2, 1/2)": [144, 145, 156, 165, 165, 176, 180, 184, 193, 456, 461, 482, 488, 602, 610, 640, 642, 662, 687, 706, 754], "q = (1/2, 0, 1/2)": [147, 152, 159, 165, 168, 170, 192, 205, 211, 502, 502, 559, 563, 564, 566, 566, 673, 674, 685, 733, 765]}, "dispersion_cm-1": {"(ζ, 0, 0)": {"ζ = 0": [0, 0, 0, 142, 153, 157, 159, 196, 206, 450, 467, 501, 546, 549, 552, 561, 574, 665, 685, 701, 773], "ζ = 1/4*": [99, 106, 145, 162, 164, 168, 169, 189, 198, 467, 501, 551, 555, 557, 558, 560, 562, 646, 706, 720, 763], "ζ = 1/2": [148, 152, 155, 166, 167, 173, 190, 204, 211, 502, 503, 556, 561, 564, 565, 566, 672, 674, 684, 732, 765], "ζ = 3/4*": [118, 123, 125, 133, 174, 177, 177, 188, 201, 474, 506, 549, 551, 551, 555, 558, 564, 637, 710, 722, 762], "ζ = 1": [90, 92, 93, 100, 137, 140, 163, 168, 206, 452, 468, 507, 536, 544, 556, 557, 575, 645, 681, 696, 780]}, "(0, ζ, 0)": {"ζ = 0": [0, 0, 0, 142, 153, 157, 159, 196, 206, 450, 467, 501, 546, 549, 552, 561, 574, 665, 685, 701, 773], "ζ = 1/4*": [102, 103, 135, 156, 159, 159, 168, 194, 198, 457, 457, 494, 515, 569, 588, 595, 599, 665, 684, 694, 763], "ζ = 1/2": [144, 145, 155, 165, 166, 176, 176, 189, 190, 456, 461, 482, 488, 603, 608, 639, 641, 662, 687, 706, 752], "ζ = 3/4*": [116, 117, 125, 130, 166, 167, 168, 178, 199, 459, 465, 492, 519, 580, 588, 596, 599, 660, 688, 688, 766], "ζ = 1": [90, 92, 93, 100, 137, 140, 163, 168, 206, 452, 468, 507, 536, 544, 556, 557, 575, 645, 681, 696, 780]}, "(0, 0, ζ)": {"ζ = 0": [0, 0, 0, 142, 153, 157, 159, 196, 206, 450, 467, 501, 546, 549, 552, 561, 574, 665, 685, 701, 773], "ζ = 1/4*": [24, 26, 40, 138, 145, 159, 164, 190, 209, 452, 469, 502, 546, 547, 552, 561, 574, 664, 685, 701, 775], "ζ = 1/2": [47, 51, 77, 126, 132, 161, 167, 179, 210, 453, 471, 504, 542, 545, 553, 560, 575, 658, 684, 700, 779], "ζ = 3/4*": [70, 75, 110, 110, 116, 162, 162, 168, 208, 453, 470, 506, 538, 544, 555, 558, 575, 649, 682, 697, 780], "ζ = 1": [90, 92, 93, 100, 137, 140, 163, 168, 206, 452, 468, 507, 536, 544, 556, 557, 575, 645, 681, 696, 780]}}, "density_of_states": {"bin_width_cm-1": 40, "percent_of_modes": [0, 1, 2, 13, 23, 4, 0, 0, 0, 0, 0, 4, 7, 6, 13, 8, 5, 8, 4, 2]}, "mean_frequency_cm-1": 416, "mean_frequency_by_element_cm-1": {"Ta": 170, "B": 600}, "debye_temperature_of_the_mean_frequency_K": 798, "widest_gap_cm-1": 239, "branch_groups": [{"branches": 9, "range_cm-1": [0, 211], "kinetic_energy_percent": {"Ta": 99}}, {"branches": 11, "range_cm-1": [450, 734], "kinetic_energy_percent": {"B": 99}}, {"branches": 1, "range_cm-1": [752, 780], "kinetic_energy_percent": {"B": 100}}], "zero_point_energy_meV_per_atom": 77.3, "vibrational_free_energy_meV_per_atom": {"50 K": 77, "100 K": 76, "200 K": 68, "298 K": 54, "600 K": -23, "1000 K": -179}, "vibrational_entropy_J_per_K_mol_atoms": {"50 K": 0.7, "100 K": 4.0, "200 K": 10.8, "298 K": 17.0, "600 K": 31.2, "1000 K": 43.2}, "isochoric_heat_capacity_J_per_K_mol_atoms": {"50 K": 2.3, "100 K": 7.1, "200 K": 13.2, "298 K": 17.5, "600 K": 22.5, "1000 K": 24.0}, "isochoric_specific_heat_at_298_K_J_per_g_K": 0.209, "mean_on_site_force_constant_N_per_m": {"Ta": 337, "B": 235}, "rms_displacement_along_one_axis_at_298_K_Å": {"Ta": 0.043, "B": 0.059}, "rms_displacement_along_one_axis_at_0_K_Å": {"Ta": 0.024, "B": 0.052}, "rms_displacement_by_axis_at_298_K_Å": {"Ta": {"a": 0.042, "b": 0.044, "c": 0.042}, "B": {"a": 0.058, "b": 0.06, "c": 0.06}}}, "ground_state": {"method": "r²SCAN", "program": "dft", "energy_above_hull_meV_per_atom": 0, "magnetic_order": "none"}, "notes_on_the_results": {"notes": ["The zone's boundary is listed only where a wave doubles the cell. The softest mode there has 96% of its kinetic energy on Ta, and moves the atoms mostly along a. Ta moves furthest."]}, "run_times": {"this_property": ["r²SCAN single point (7 atoms, 1,600 k-points): 15 s on 4 vCPUs (AMD EPYC).", "r²SCAN single point, 122 runs: from 14 s (7 atoms, 1,600 k-points) to 96 s (28 atoms, 400 k-points) on 16 vCPUs (AMD EPYC), summing to 1.9 h.", "phonopy, phonon spectrum and thermal properties from given force constants (7 atoms): 4 s on 4 vCPUs (AMD EPYC).", "phonopy, phonon density of states from given force constants (7 atoms): 3 s on 4 vCPUs (AMD EPYC).", "phonopy, phonon dispersion from given force constants (7 atoms): 3 s on 4 vCPUs (AMD EPYC).", "Together these used 30 vCPU-hours."]}}